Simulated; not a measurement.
{"formula": "Sr5Au2Bi5", "space_group": "C2/m", "property": "Mössbauer parameters", "of": {"nucleus": "197Au"}, "method": {"name": "r²SCAN+rVV10", "program": "dft", "known_error": "Those of linear gold(I) were 11 to 38% too small, and those of square-planar gold(III) up to 1.9 mm/s off, most of all where the measured one is near zero."}, "notes": ["Spin–orbit coupling is left out, which can move the gradients at and beside Au and Bi. In our tests it moved some heavy elements' by next to nothing, and Bi's in Bi₂Se₃ by over half.", "The line was fitted to shifts from −1.47 to +2.45 mm/s, so one outside that range may be further off."], "structure": {"cell": {"a": 17.237, "b": 4.735, "c": 12.807, "beta": 131.46}, "sites": [["Sr", "2a", 0, 0, 0], ["Sr", "4i", 0.1066, 0, 0.4093], ["Sr", "4i", 0.1929, 0, 0.8153], ["Au", "4i", 0.3616, 0, 0.7499], ["Bi", "2d", 0, 0.5, 0.5], ["Bi", "4i", 0.2545, 0, 0.3214], ["Bi", "4i", 0.4326, 0, 0.1411]], "relaxed_in": "r²SCAN+rVV10", "starting_structure": "a calculated one from the Alexandria database"}, "values": {"sites": {"Au": {"isomer_shift_mm_per_s": null, "quadrupole_splitting_mm_per_s": 3.43, "Vzz_1e21_V_per_m2": 32.2, "asymmetry": 0.14, "Vzz_axis": "at 89° to its shortest bond (to Bi)"}}}, "ground_state": {"method": "r²SCAN+rVV10", "program": "dft", "energy_above_hull_meV_per_atom": 32, "magnetic_order": "none"}, "notes_on_the_results": {"notes": ["The parameters are for atoms at rest. Velocities are for the γ ray of 77.3 keV. The splitting has the sign of eQVzz, for the ground level's tabulated quadrupole moment Q of +547 mb (Stone, IAEA, INDC(NDS)-0833, 2021).", "At Au the isomer shift comes out as +2.99 mm/s.", "By Löwdin's projections in the DFT code, Au's d orbitals hold 9.71 electrons, and dxy + dx²−y² − (dxz + dyz)/2 − dz² is −0.04, with z along the axis of Vzz. These counts move charge from anions to cations, so they compare only between sites with like neighbours, and to about 0.03 electron. A positive imbalance makes Vzz more positive, but uneven p orbitals, which aren't counted, often outweigh it.", "The isomer shift is against a source in Pt, from the density at the nucleus by a straight line that is fitted to the measured shifts of 12 sites. It misses those by nearly a fifth of their range, so the shift isn't given as a value."]}, "run_times": {"this_property": ["r²SCAN+rVV10 single point with electric field gradients (12 atoms, 540 k-points): 43 s on 16 vCPUs (Intel Xeon).", "r²SCAN+rVV10 single point with electric field gradients on a coarser k-mesh as a check (12 atoms, 288 k-points): 2.4 min on 4 vCPUs (Intel Xeon).", "r²SCAN+rVV10 single point (12 atoms, 288 k-points): 41 s on 16 vCPUs (Intel Xeon).", "Together these used 32 vCPU-minutes."]}}